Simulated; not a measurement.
{"formula": "Ta2Nb2Mn", "space_group": "I4/mmm", "property": "orbital make-up of the electronic states", "method": {"name": "r²SCAN, with Löwdin's projections of the states", "program": "our DFT code", "known_error": "In our tests on 61 crystals, our DFT code and VASP agreed within 0.05 eV on a centre and 1 point on a share nine times in ten, but another choice of orbitals often changes a share by 10 to 60% of itself, and typically moves a centre by 0.1 eV, or by 0.3 for an early metal's d and 0.7 for a metal's p."}, "notes": ["Our DFT code projects the states on free atoms' orbitals, made orthogonal by Löwdin's method, and our own script averages over energy, so counts and shares are approximate.", "A shell's centre is the mean energy of the middle 80% of its filled states, over all its element's atoms, and its marks are the means around their 10% and 90% points. Its count includes its share of the bonds, so a formally empty shell has one too.", "Energies are from the Fermi level, and states are counted down to −12 eV, or −17 for Ta 5d and Nb 4d. A shell may have gaps between its marks, so its centre is a mean and needn't be a level. Weight in a distant band can pull a mark far out, and the centre too.", "Densities of states are of both spins, and are converged to about 5%, except beside narrow peaks and in dips. Those at the Fermi level are averaged over about 0.1 eV, so beside a steep edge they take in its tail.", "The rest of the states lies in shells that aren't named, such as most elements' outer s, or in no orbital, as between the atoms. Most metals' empty p shells aren't projected on, so their neighbours' counts and shares take in part of that weight.", "These states are calculated without spin–orbit coupling, which would split Ta 5d."], "values": {"filled_shells": {"Ta 5d": {"electrons_per_atom": 3.9, "centre_eV": -2.17, "lower_mark_eV": -3.9, "upper_mark_eV": -0.6}, "Nb 4d": {"electrons_per_atom": 4.3, "centre_eV": -1.8, "lower_mark_eV": -3.7, "upper_mark_eV": -0.4}, "Mn 3d": {"electrons_per_atom": 5.9, "centre_eV": -1.63, "lower_mark_eV": -3.3, "upper_mark_eV": -0.6}}, "states_at_the_fermi_level_per_eV_per_atom": 0.75, "mean_states_per_eV_per_atom_in_ranges_from_the_fermi_level": {"−1.5 to 0 eV": 1.34, "−0.3 to 0 eV": 0.99, "0 to 0.3 eV": 0.64, "0 to 1.5 eV": 0.67}, "shares_at_the_fermi_level_percent": {"Nb 4d": 43, "Ta 5d": 25, "Mn 3d": 15, "the rest": 17}, "states_at_the_fermi_level_per_eV_per_atom_of_its_element": {"Ta 5d": 0.47, "Nb 4d": 0.82, "Mn 3d": 0.55}}, "structure": {"cell": {"a": 3.167, "c": 16.381}, "sites": [["Ta", "4e", 0, 0, 0.409], ["Nb", "4e", 0, 0, 0.1992], ["Mn", "2a", 0, 0, 0]], "relaxed_in": "r²SCAN", "starting_structure": "a calculated one from the Alexandria database"}, "ground_state": {"method": "r²SCAN", "program": "our DFT code", "energy_above_hull_meV_per_atom": 55, "magnetic_order": "none"}, "notes_on_the_results": {"notes": ["Within 1.5 eV of the Fermi level the density of states, per eV and atom and averaged over about 0.1 eV, is highest (1.74) at −0.75 eV. It stays above half of that from −2.08 to −0.08 eV, which reaches beyond those 1.5 eV. Within 1.5 eV of the Fermi level it is lowest (0.35) at +0.70 eV."]}, "run_times": {"this_property": ["Our DFT code, r²SCAN single point with density of states (5 atoms, 11×11×11 k-mesh, 21×21×21 k-mesh for the density of states): 15 s on 16 vCPUs (AMD EPYC)."]}}